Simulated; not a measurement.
{"formula": "CeScSi", "space_group": "I4/mmm", "property": "magnetic ground state among collinear orders", "method": {"name": "r²SCAN", "program": "dft", "known_error": "On compounds of Ce, Yb and the actinides in our tests, it told rightly whether a magnet has a net moment or is an antiferromagnet in 29 of 41, and gave moments to 30 of 43 that have no magnetic order."}, "notes": ["The moments are spins alone, and a site's is that within a sphere whose radius is about 0.4 of its atom's shortest bond.", "The polarisation is averaged over about 0.1 eV.", "r²SCAN leaves the 4f electron of trivalent Ce at the Fermi level, which can make an insulator a metal. A partly filled 4f shell has several states in r²SCAN, and a calculation can end in one that is up to 0.1 eV per atom above the lowest.", "r²SCAN can give a metal moments that are too large, or that the real one lacks, and can choose the wrong order.", "The moment on Ce is the spin alone, without the orbital moment, which opposes the spin and is usually larger."], "caution": "Some of these results are doubtful; see the notes after them.", "values": {"magnetic_order": "ferromagnetic", "kind_of_order_is_decided_in_this_method": true, "net_moment_μB_per_formula_unit": 2.05, "magnetisation_T": 0.32, "site_moments_μB": {"Ce": 1.21, "Sc": 0.26, "Si": -0.06}, "spin_polarisation_at_fermi_level_percent": 83, "list_of_orders": [{"order": "parallel spins", "energy_meV_per_magnetic_atom": 0}, {"order": "spins opposed in none of the Ce–Ce pairs at 3.83 Å, none at 4.31 Å and all at 5.69 Å (no moment on Sc)", "energy_meV_per_magnetic_atom": 32}, {"order": "spins opposed in half of the Ce–Ce pairs at 3.83 Å, all at 4.31 Å and all at 5.69 Å", "energy_meV_per_magnetic_atom": 45}, {"order": "spins opposed in half of the Ce–Ce pairs at 3.83 Å, half at 4.31 Å and none at 5.69 Å (no moment on Sc)", "energy_meV_per_magnetic_atom": 68}]}, "measured": ["The measured magnetic order is antiferromagnetic, on a polycrystal, at low temperature (Singh et al., Journal of Physics: Condensed Matter, 2001).", "A real order can be non-collinear, or repeat over a longer distance than any of the few arrangements that are calculated.", "Measured on CeScSi (P-1): ordered moment 1.51 μB (for Ce, 1.5 K, neutron powder diffraction)."], "structure": {"cell": {"a": 4.307, "c": 16.01}, "sites": [["Ce", "4e", 0, 0, 0.1777], ["Sc", "4c", 0, 0.5, 0], ["Si", "4e", 0, 0, 0.3798]], "relaxed_in": "r²SCAN", "starting_structure": "a measured one from the Crystallography Open Database"}, "ground_state": {"method": "r²SCAN", "program": "dft", "energy_above_hull_meV_per_atom": 4}, "notes_on_the_results": {"notes": ["By their coarse meshes of k-points, the list's energies can be several meV off.", "This is the lowest state found from 12 collinear starts. The list's distances and energies, per Ce, are from rougher runs with fewer k-points, on the structure relaxed from parallel spins. With the two compared states relaxed and with the full k-points, the best other state lies 103 meV per Ce higher. The list leaves out further states, from +72 up."]}}